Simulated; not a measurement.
{"formula": "Cr8Ir", "space_group": "I4/mmm", "property": "plasma frequency and Fermi velocity", "method": {"name": "r²SCAN", "program": "The DFT code and BoltzTraP2 26.3.1", "known_error": "In our tests on 28 metals, its plasma frequencies missed the measured ones by 13% in the median and were mostly too high, most of all in the magnets Fe and FeSn, at 1.7 and 2.6 times the measured."}, "notes": ["BoltzTraP2 interpolated the bands from 1512 irreducible k-points. The sums over the Fermi surface are at 300 K, without spin–orbit coupling. The plasma frequency is Drude's, unscreened. All electrons are taken to have one mean free path λ, which isn't calculated. Correlations that make electrons heavier are left out.", "These are the figures of the magnetic order that is given, and can change much with that order.", "The remaining notes are on the crystal's structure and ground state.", "r²SCAN puts the magnetic metals Cr, Fe and Co too low in energy beside many of their compounds, so one that has been made can seem unstable, most of all where that element is among its competing phases.", "r²SCAN can give a metal moments that are too large, or that the real one lacks, and can choose the wrong order.", "r²SCAN's large moments on Cr made several metals' volumes over 5% too large in our tests."], "values": {"plasma_frequency_eV": 2.04, "rms_fermi_velocity_1e5_m_per_s": 1.52, "resistivity_times_mean_free_path_1e-16_ohm_m2": 20.7, "lowest_plasma_frequency_eV": 1.87, "highest_plasma_frequency_eV": 2.35, "resistivity_times_mean_free_path_along_best_axis_1e-16_ohm_m2": 19.9, "resistivity_times_mean_free_path_along_worst_axis_1e-16_ohm_m2": 21.2}, "structure": {"cell": {"a": 8.928, "c": 2.976}, "sites": [["Cr", "8h", 0.3298, 0.3298, 0], ["Cr", "8i", 0.332, 0, 0], ["Ir", "2a", 0, 0, 0]], "relaxed_in": "r²SCAN", "starting_structure": "a calculated one from the Alexandria database"}, "ground_state": {"method": "r²SCAN", "program": "dft", "energy_above_hull_meV_per_atom": 61, "magnetic_order": "antiferromagnetic"}, "notes_on_the_results": {"notes": ["The plasma frequency is 1.87 eV in the ab plane and 2.35 along c, with a root mean square of 2.04. On their own k-mesh, these sums have 0.91 states per eV and atom at the Fermi level.", "The resistivity times λ is 21.2 × 10⁻¹⁶ Ω m² in the ab plane and 19.9 along c, with a harmonic mean of 20.7."]}, "run_times": {"this_property": ["r²SCAN single point with band energies, 14 runs (18 atoms, 352 k-points, spin-polarised): from 25 s (bands at 106 k-points) to 2.0 min (bands at 320 k-points) on 16 vCPUs, summing to 13 min.", "BoltzTraP2, band interpolation and Boltzmann transport, 5 runs (18 atoms): from 4 s (22 bands, 50 irreducible k-points) to 24 s (26 bands, 1,512 irreducible k-points) on 4 vCPUs (Intel Xeon), summing to 47 s.", "Together these used 3.6 vCPU-hours."]}}